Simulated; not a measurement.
{"formula": "Cs2S2O6", "space_group": "P6_3mc", "property": "lattice thermal conductivity", "of": {"temperature_K": 300}, "method": {"name": "the phonons' Boltzmann equation with three-phonon, four-phonon and isotope scattering, and wave-like tunnelling between branches, on forces from r²SCAN", "program": "The DFT code, phono3py 4.13 and FourPhonon 1.3, with our own scripts for the force constants", "known_error": "In our tests near 300 K, some in PBEsol, crystals that were too anharmonic for this method or had imaginary modes came out at 0.3 to 4 times the measured value."}, "notes": ["An element's sites are numbered in the order in which the structure lists them.", "Wavevectors q are in the reciprocal axes of the conventional cell.", "The remaining notes are on the crystal's structure and ground state.", "The gap in r²SCAN is typically 20 to 30% too narrow, by our tests."], "caution": "Some of these results are doubtful; see the notes after them.", "structure": {"cell": {"a": 6.349, "c": 11.672}, "sites": [["Cs", "2a", 0, 0, 0], ["Cs", "2b", "1/3", "2/3", 0.2395], ["S", "2b", "1/3", "2/3", 0.7207], ["S", "2b", "1/3", "2/3", 0.9053], ["O", "6c", 0.2044, 0.7956, 0.6909], ["O", "6c", 0.4619, 0.5381, 0.9376]], "relaxed_in": "r²SCAN", "starting_structure": "a measured one from the Crystallography Open Database"}, "values": {"conductivity_W_per_m_K": null}, "ground_state": {"method": "r²SCAN", "program": "dft", "energy_above_hull_meV_per_atom": 18, "magnetic_order": "none"}, "notes_on_the_results": {"notes": ["The conductivity isn't settled, since the calculation gives its phonons a mean width of 15.9% of their frequencies, counting none as over 100%, which is too wide for the method, whose limit is 8%. That width may be the method's error, since the crystal has stiff bonds, with phonons up to 1268 cm⁻¹, and where such bonds swing, as in a molecular ion, this method can overstate four-phonon scattering. Without four-phonon scattering, whose calculated rates are unsure once they are so high, the mean width would be 4.8%. The fitted force constants give no imaginary phonon.", "The solution itself came to 0.57 W/(m K), as a mean over directions. That and the figures below may be far off, and count as no values. In our tests, crystals that were too anharmonic mostly came out at 0.4 to 0.9 times their measured conductivities, but CuI at 4 times. The force constants were fitted to the forces in 70 randomly displaced supercells, with Born charges found by perturbation theory with r²SCAN.", "By direction, the solution came to 0.69 W/(m K) in the plane of a and b, and 0.33 along c.", "The heat capacity is 1.45 MJ/(m³ K). In displacements as large as classical thermal motion's, the cubic forces are 15% of the harmonic ones. The strongest bonds set that figure, which says little of a loosely held atom. Over all the modes, most of which carry little heat, the phonons' widths are on average 15.9% of their frequencies, and would be 4.8% without four-phonon scattering. Four-phonon collisions make 30% of the scattering of those that carry the heat.", "Half of the heat is carried by phonons below 31 cm⁻¹, and nine tenths below 560, in a spectrum that reaches 1268 and whose widest gap runs from 688 to 980. Half is carried by free paths of over 4.4 nm, in modes that hold 1.2% of the heat capacity. Half is carried by phonons that are faster than 1.5 km/s, and half by those that live longer than 2.9 ps. These medians follow whichever modes still carry the heat, so more scattering can raise them. Those figures are of the mean over directions. In the worst one, half of the heat is carried by modes that hold 0.48% of the heat capacity, and the carriers' velocities have a median component that way of 1.2 km/s, and their lifetimes a median of 3.0 ps. In the best, those are 0.69%, 1.2 km/s and 2.6 ps.", "By frequency, in steps of 100 cm⁻¹ from zero, the shares of the heat are 85, 3, 0, 0, 0 and 11%, with 1% above 600. By branch, counted from the lowest at each wavevector, the first 6 carry 18, 15, 21, 5, 8 and 1%, and the other 54 together 31%.", "These are the 8 modes with the largest shares of the heat on this mesh of 405 wavevectors, each with its number of equivalent wavevectors, its frequency, speed and lifetime, and their joint share: branch 3 at q = (1/9, 0, 0), ×6, 21 cm⁻¹, 3.0 km/s, 10 ps, 9.7%; branch 1 at q = (1/9, 0, 0), ×6, 10 cm⁻¹, 1.5 km/s, 21 ps, 4.9%; branch 3 at q = (1/9, 0, 1/5), ×12, 25 cm⁻¹, 2.7 km/s, 3.6 ps, 4.6%; branch 1 at q = (1/9, 0, 1/5), ×12, 13 cm⁻¹, 1.4 km/s, 9.7 ps, 3.1%; branch 2 at q = (1/9, 0, 0), ×6, 11 cm⁻¹, 1.5 km/s, 12 ps, 3.0%; branch 2 at q = (1/9, 0, 1/5), ×12, 14 cm⁻¹, 1.5 km/s, 7.1 ps, 2.7%; branch 5 at q = (1/9, 0, 2/5), ×12, 32 cm⁻¹, 2.2 km/s, 3.0 ps, 2.0%; branch 3 at q = (0, 0, 1/5), ×2, 13 cm⁻¹, 2.3 km/s, 12 ps, 2.0%. The modes nearest Γ also stand for the longer waves that the mesh misses, so their shares, and those of the lowest frequencies, depend on the mesh. The four-phonon rates are sampled at random, so the lifetime and share of a mode that is scattered mostly that way can be far off.", "It would be 50% higher without four-phonon scattering, 1% higher with one isotope of each element, and the same by relaxation times, which treat every collision as resisting the flow. Tunnelling between modes gives 52% of it, or 0.30 W/(m K), which is left out of the shares of the heat above. Our own correction for the longest sound waves, which phono3py's mesh samples poorly, gives 7% of the conductivity. In grains of 100 nm, whose walls scatter every phonon, it is 0.54 W/(m K), or 95% as much. That includes 0.30 W/(m K) of tunnelling, which was calculated again with the walls' scattering added to the modes' widths. Of the heat in those grains, tunnelling aside, half is carried below 32 cm⁻¹ and nine tenths below 562, and the lowest three branches carry 51%. With tunnelling, the conductivity within such a grain is 0.66 W/(m K) along a, 0.66 along b and 0.31 along c. Tunnelling isn't calculated again for the mean values without four-phonon scattering and with one isotope of each element, but is held at 0.30 W/(m K).", "By the fitted force constants, the lowest optical mode at Γ is 35 cm⁻¹, moving the atoms mostly perpendicular to c, with 61% of its kinetic energy on Cs (41% on Cs2 and 20% on Cs1), 24% on O (16% on O2) and 15% on S; and the lowest mode of the waves that double the cell, at A, is 22 cm⁻¹, moving the atoms mostly perpendicular to c, with 63% of its kinetic energy on Cs (33% on Cs2 and 31% on Cs1), 22% on O (12% on O2 and 11% on O1) and 14% on S. Under 40 cm⁻¹ the fit can be off by tens of cm⁻¹, and can hide a weak instability. A mode can be low because its atoms are heavy, so these shares needn't show which atom is held most loosely.", "At 300 K its phonons are strongly damped. Heat then also shifts their frequencies, which is left out, and can change the value by a third or more. The widths and the four-phonon share may be too high, and the conductivity too low, since the crystal has stiff bonds, with phonons up to 1268 cm⁻¹, and where such bonds swing, as in a molecular ion, this method can overstate four-phonon scattering.", "A separate calculation of its harmonic spectrum, by frozen waves, found no imaginary mode at its own wavevectors."]}, "run_times": {"this_property": ["Drawing of randomly displaced supercells: 2 s on 4 vCPUs (AMD EPYC).", "r²SCAN single point, 66 runs: from 6 s (80 atoms, 2 k-points) to 27 s (100 atoms, 6 k-points) on 16 vCPUs (AMD EPYC), summing to 12 min.", "r²SCAN single point, 8 runs: from 15 s to 17 s (both of those: 80 atoms, 1 k-point) on 4 vCPUs (AMD EPYC), summing to 2.1 min.", "r²SCAN DFPT permittivity and Born charges with their ground state (20 atoms, 32 k-points, further k-points of its own for the field's response): 12 s on 16 vCPUs (AMD EPYC).", "phono3py and FourPhonon, phonon Boltzmann transport with three-phonon scattering and randomly sampled four-phonon processes, after a fit of force constants to given forces (20 atoms, 405 three-phonon q-points): 4.5 min on 16 vCPUs (AMD EPYC).", "Together these used 4.7 vCPU-hours."]}}